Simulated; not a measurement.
{"formula": "Ba4Sn3O10", "space_group": "Cmce", "property": "orbital make-up of the electronic states", "method": {"name": "r²SCAN, with Löwdin's projections of the states", "program": "our DFT code", "known_error": "In our tests on 61 crystals, our DFT code and VASP agreed within 0.05 eV on a centre and 1 point on a share nine times in ten, but another choice of orbitals often changes a share by 10 to 60% of itself, and typically moves a centre by 0.1 eV, or by 0.3 for an early metal's d and 0.7 for a metal's p."}, "notes": ["Our DFT code projects the states on free atoms' orbitals, made orthogonal by Löwdin's method, and our own script averages over energy, so counts and shares are approximate.", "A shell's centre is the mean energy of the middle 80% of its filled states, over all its element's atoms, and its marks are the means around their 10% and 90% points. Its count includes its share of the bonds, so a formally empty shell has one too.", "What a shell has below the lowest energy that is counted, as in the 2s bands of N, O and F, is left out, so its count can be short.", "Energies are from the valence-band top, and states are counted down to −12 eV, or −17 for Ba 5p and Sn 5s. A shell may have gaps between its marks, so its centre is a mean and needn't be a level. Weight in a distant band can pull a mark far out, and the centre too.", "The shares of the highest filled and the lowest empty state are means over any states that are degenerate with them. Those within 0.3 eV can differ, since a flatter band nearby can outweigh that state.", "The empty d shell of Ba is projected on for the shares, and not for the counts.", "The d shell of Ba is wide enough to take in part of the neighbours' states, so its weight in the filled states can be too high.", "These states are calculated without spin–orbit coupling, which would split Ba 5p and Sn 5p.", "The remaining notes are on the crystal's structure and ground state.", "The gap in r²SCAN is typically 20 to 30% too narrow, by our tests."], "caution": "Some of these results are doubtful; see the notes after them.", "values": {"filled_shells": {"Ba 5p": {"electrons_per_atom": 5.9, "centre_eV": -10.59, "lower_mark_eV": -10.9, "upper_mark_eV": -9.9}, "Sn 5s": {"electrons_per_atom": 0.7, "centre_eV": -5.83, "lower_mark_eV": -7.9, "upper_mark_eV": -4.1}, "Sn 5p": {"electrons_per_atom": 0.9, "centre_eV": -3.15, "lower_mark_eV": -5.6, "upper_mark_eV": -1.8}, "O 2p": {"electrons_per_atom": 5.2, "centre_eV": -1.46, "lower_mark_eV": -4.2, "upper_mark_eV": -0.3}}, "shares_within_0.3_eV_of_the_valence_band_top_percent": {"O 2p": 95, "Ba 5d": 2, "the rest": 3}, "shares_within_0.3_eV_of_the_conduction_band_bottom_percent": {"Sn 5s": 23, "O 2p": 18, "Ba 5d": 3, "the rest": 55}, "shares_of_the_highest_filled_state_percent": {"O 2p": 95, "Ba 5d": 2, "the rest": 3}, "shares_of_the_lowest_empty_state_percent": {"Sn 5s": 21, "O 2p": 15, "Ba 5d": 2, "the rest": 61}}, "structure": {"cell": {"a": 5.983, "b": 13.424, "c": 13.841}, "sites": [["Ba", "8f", 0, 0.032, 0.3573], ["Ba", "8f", 0, 0.2357, 0.114], ["Sn", "4a", 0, 0, 0], ["Sn", "8f", 0, 0.1353, 0.8452], ["O", "8e", 0.25, 0.3858, 0.25], ["O", "8f", 0, 0.0315, 0.1456], ["O", "8f", 0, 0.2181, 0.3362], ["O", "16g", 0.2271, 0.1116, 0.9622]], "relaxed_in": "r²SCAN", "starting_structure": "a calculated one from the Materials Project"}, "ground_state": {"method": "r²SCAN", "program": "our DFT code", "energy_above_hull_meV_per_atom": 80, "magnetic_order": "none"}, "notes_on_the_results": {"notes": ["The highest energy at which Ba 5p holds most of the states is −10.13 eV, and the next band begins 3.10 eV above that.", "The rest of the states lies in shells that aren't named, such as most elements' outer s, or in no orbital, as between the atoms. At the conduction-band bottom it is so large that the named shells are a poor description. Most metals' empty p shells aren't projected on, so their neighbours' counts and shares take in part of that weight.", "The remaining notes are on the crystal's structure and ground state.", "The crystal lies 80 meV per atom above another structure of this formula, one from the Materials Project in space group I4/mmm."]}, "run_times": {"this_property": ["Our DFT code, r²SCAN single point with density of states, 2 runs (34 atoms, 75 k-points, 400-point k-mesh for the density of states): 92 s to 1.7 min each on 16 vCPUs (AMD EPYC).", "Of these, the runs added for the analysis of the shells (methods run: r²SCAN) used 25 vCPU-minutes.", "Of these, the runs added for the analysis of the band edges (methods run: r²SCAN) used 27 vCPU-minutes.", "A calculation may also rest on runs that weren't added for it."]}}